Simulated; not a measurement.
{"formula": "PdAl3", "space_group": "Pnma", "property": "optical response and colour of a metal", "method": {"name": "r²SCAN", "program": "dft", "known_error": "In our tests on 21 metals, its reflectance near 633 nm missed the measured one by 4 percentage points in the median, but by 19 to 28 in copper, TiN and AuAl₂, and in an earlier test by 38 in VN."}, "notes": ["The spectrum is that of independent particles, without local fields or spin–orbit coupling. The free electrons' damping isn't calculated, but taken as 0.1 eV. The transitions between bands are smeared by 0.1 eV, and their lifetimes, which would smooth peaks and dips, are left out.", "A reflectance is a flat surface's at normal incidence, and the colour is that of its mirror reflection in daylight. They and ε are means over polarisations. The film is free-standing and has that mean ε, and the sunlight is AM1.5G. The sphere is far smaller than the wavelength, and a value for a range is a mean over photon energy.", "The lowest plasmon is taken as the first energy at which ε₁ rises through zero with an ε₂ under 2, or under 5 if that zero is sharp. The strongest peak of energy loss can lie far higher. Over 8 eV ε₁ often grazes zero, so the plasmon can be many eV wide, and another zero could have counted. Its energy hasn't been tested against measurement."], "values": {"unscreened_plasma_energy_of_free_electrons_eV": 5.69, "least_unscreened_plasma_energy_over_polarisations_eV": 5.26, "polarisation_of_plasmon_and_onset": "along b", "lowest_plasmon_eV": 16.97, "interband_onset_eV": null, "reflectance_percent": {"450 nm": 62, "550 nm": 60, "633 nm": 58, "650 nm": 58}, "permittivity_at_633_nm": {"ε1": 0.62, "ε2": 27}, "interband_ε2": {"0.5 eV": 45, "0.75 eV": 25, "1 eV": 17, "1.25 eV": 18, "1.5 eV": 25, "2 eV": 27, "3 eV": 20, "5 eV": 5.2}, "colour_CIELAB": {"L*": 81, "a*": 0, "b*": -2, "C*": 2}, "sunlight_absorbed_by_an_opaque_piece_percent": 37, "daylight_through_a_10_nm_film_percent": 15, "width_of_hyperbolic_range_eV": 0.0, "absorption_of_a_small_sphere_in_water_um2_per_um3": {"400 to 700 nm": 11, "700 to 1350 nm": 5.3}, "mean_interband_ε2_from_800_to_2500_nm": 23}, "structure": {"cell": {"a": 6.651, "b": 7.796, "c": 5.005}, "sites": [["Pd", "4c", 0.1318, 0.25, 0.0516], ["Al", "4c", 0.0192, 0.25, 0.5651], ["Al", "8d", 0.1683, 0.5437, 0.8402]], "relaxed_in": "r²SCAN", "starting_structure": "a guess, made by putting other elements into another crystal's structure, and relaxing or resizing it with learned potentials"}, "ground_state": {"method": "r²SCAN", "program": "dft", "energy_above_hull_meV_per_atom": 25, "magnetic_order": "none"}, "notes_on_the_results": {"notes": ["The free electrons' plasma energy is 5.69 eV (5.7 along a, 6.1 along b and 5.3 along c). The plasmon is given for light polarised along b, where the crystal conducts best. That polarisation's ε₁ first rises through zero at 1.45 eV, but with an ε₂ of 17 that is too damped to count as a plasmon. The lowest zero that is sharp, or has little loss, is the plasmon at 16.97 eV.", "Up to 8 eV, the mean ε₂ of the transitions between bands has a local peak of 30 at 1.7 eV. For light polarised along b, the ε₂ of the transitions between bands is already over 1 at 0.3 eV, the lowest energy that is looked at, so no onset is given. A clear window, in which it stays under 1 just above the plasmon, is looked for only where the plasmon lies under 5 eV.", "At 633 nm, by axis, ε is 3.1 + 31i along a, 2.7 + 21i along b and −4.0 + 30i along c. Depending on the polarisation, it reflects 59% along a, 53% along b and 62% along c, a contrast of 10 points by the unrounded values.", "Between 0.5 and 5 eV, a small sphere of it in water absorbs with its most prominent peak at 1.36 eV, where its cross-section for each volume is 6.5 μm² per μm³ and ε is −4.8 + 15i for the polarisation that absorbs most. By 5 eV that cross-section has risen further, to 95. The sphere's plasmon needs ε₁ near −3.5 and a small ε₂.", "From 1.69 eV to 2.31 eV, ε₁ is negative for one polarisation and positive for another, and that is the widest of several such stretches. But to count as hyperbolic it has to be larger in size than ε₂ in both, and no such range is 0.05 eV wide. Within that stretch it comes nearest at 2.05 eV, where ε is 3.0 + 30i along a, 3.7 + 23i along b and −4.8 + 29i along c."]}, "run_times": {"this_property": ["r²SCAN single point with independent-particle optics (16 atoms, 240 k-points, 120-point k-mesh for the optics, 154 bands, k·p interpolation between the k-points): 1.9 min on 4 vCPUs (AMD EPYC)."]}}